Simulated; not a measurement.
{"formula": "Li2BrCl", "space_group": "P3m1", "property": "relaxed structure and formation energy", "method": {"name": "r²SCAN", "program": "dft", "known_error": "On oxides and halides in our tests, it missed measured formation enthalpies by 0.07 eV per atom and volumes by 1% on average. Its competing phases and elements may have used any of our builds. Put on one zero, their energies agreed within 0.13 meV per atom in nine of ten, but about one magnetic run in fifty ended in another state."}, "notes": ["A learned potential took the relaxation's first steps, and DFT finished it. No distortion of lower symmetry was looked for, except any that an order of spins or orbitals brings, so the crystal may be unstable against one.", "The hull is built from a list of measured and predicted phases of these elements, in the same method. Most of those were relaxed by a learned potential and then loosely by DFT, which in a few left the potential's cell as it was.", "A label such as Li1 counts that element's sites, in the structure's order.", "The formation energy is relative to bcc Li, solid Br₂ and Cl₂ molecules.", "Our list of phases has no other structure of this formula, so none was compared.", "The gap of a halide in r²SCAN is typically 25 to 35% too narrow, by our tests."], "structure": {"cell": {"a": 4.028, "c": 6.461}, "sites": [["Li", "1a", 0, 0, 0], ["Li", "1b", "1/3", "2/3", 0.4668], ["Br", "1a", 0, 0, 0.6047], ["Cl", "1b", "1/3", "2/3", 0.1019]], "relaxed_in": "r²SCAN", "before_relaxation": {"source": "a calculated one, made by putting other elements into a structure from the Materials Project or the Crystallography Open Database and relaxing it with the learned potential PET-OMat", "space_group": "P3m1", "cell": {"a": 4.049, "c": 6.537}, "sites": [["Li", "1a", 0, 0, 0], ["Li", "1b", "1/3", "2/3", 0.468], ["Br", "1a", 0, 0, 0.6068], ["Cl", "1b", "1/3", "2/3", 0.1042]]}}, "values": {"formation_energy_eV_per_atom": -1.899, "energy_above_hull_meV_per_atom": 8, "cohesive_energy_eV_per_atom": 3.34, "band_gap_eV": 5.8, "gap_is_direct": true, "least_direct_gap_eV": 5.8, "density_g_per_cm3": 2.36, "volume_Å3_per_atom": 22.7, "magnetic_order": "none", "dimensions_of_bonding": 3, "is_polar": true, "nearest_neighbours_Å": {"Li–Cl": 2.36, "Li–Br": 2.49}, "neighbours": {"Li1": "3 Cl at 2.42 Å and 1 Br at 2.55 Å [LiCl₃Br tetrahedron, angles 106 to 113°]", "Li2": "1 Cl at 2.36 Å and 3 Br at 2.49 Å [LiClBr₃ tetrahedron]", "Br": "4 Li (3 at 2.49 and 1 at 2.55 Å)", "Cl": "4 Li (1 at 2.36 and 3 at 2.42 Å)"}, "shortest_distances_of_other_pairs_Å": {"Li–Li": 3.81}, "lowest_mixture_of_other_formulas": [{"formula": "LiBr", "space_group": "P6_3mc", "share_of_atoms": 0.5, "formation_energy_eV_per_atom": -1.743, "structure_is_from": "the Materials Project"}, {"formula": "LiCl", "space_group": "Fm-3m", "share_of_atoms": 0.5, "formation_energy_eV_per_atom": -2.071, "structure_is_from": "the Materials Project"}], "energy_above_that_mixture_meV_per_atom": 8}, "notes_on_the_results": {"notes": ["Through its 1 Br and 3 Cl, Li1 shares corners with 12 Li (Li–Cl/Br–Li 106 to 113°). Through its 3 Br and 1 Cl, Li2 shares corners with 12 Li (Li–Cl/Br–Li 106 to 111°).", "The LiBr in the mixture lies 7 meV per atom below its usual form, which is in space group Fm-3m (COD 9008664).", "The relaxed crystal is itself among the listed phases, one from OQMD.", "No moments survive from a start with parallel spins.", "The band gap is direct, at Γ."]}, "run_times": {"relaxation_and_ground_state": ["r²SCAN single point, 2 runs (4 atoms): 8 s (144 k-points, spin-polarised) and 9 s (450 k-points) on 4 vCPUs (Intel Xeon).", "r²SCAN relaxation (4 atoms, 144 k-points, 4 steps): 11 s on 4 vCPUs (Intel Xeon).", "r²SCAN single point with band energies, 2 runs (4 atoms, 144 k-points): 6 s (bands at 4 k-points) and 12 s (bands at 103 k-points) on 4 vCPUs (Intel Xeon).", "Together these used 3.1 vCPU-minutes."]}}